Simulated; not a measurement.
{"formula": "SrY2O4", "space_group": "Cmcm", "property": "point defect", "of": {"defect": "Sr vacancy"}, "method": {"name": "r²SCAN supercell at one k-point, searched from several starting structures in PBEsol, corrected for its size, and set against HSE06's band edges", "program": "VASP 6.6.1, with our DFT code for the band edges and the permittivity, and pydefect 0.10.1 for the correction", "known_error": "This sort of defect wasn't checked systematically, but donors' levels deeper than 0.1 eV were 0.4 eV from measured ones on average, and anion vacancies' 0.6 eV, and localised holes were up to 0.8 eV too deep; formation energies were 0.5 eV off for Schottky and Frenkel pairs, nearly all in halides, and a like calculation of neutral oxygen vacancies was 0.8 eV off."}, "notes": ["Charges from +2 to −2 were calculated, in a supercell of 70 atoms whose images lie 10.1 Å apart. There, at one mean-value k-point, away from Γ, VASP relaxed 30 defect structures with PBEsol, and then, with r²SCAN, the best at each charge that the defect held. A relaxation stops, often at its first step in the second functional, once it is predicted to gain under 4 meV more in the first or 8 meV in the second, and that gain is counted. One that runs out of steps may have up to 50 meV left. The size correction (after Kumagai and Oba) uses a static permittivity of 16.2 to 19.2 by axis.", "The remaining notes are on the crystal's structure and ground state.", "The gap in r²SCAN is typically 20 to 30% too narrow, by our tests."], "caution": "Some of these results are doubtful; see the notes after them.", "structure": {"cell": {"a": 3.363, "b": 11.15, "c": 11.096}, "sites": [["Sr", "4c", 0, 0.1128, 0.25], ["Y", "8f", 0, 0.3669, 0.0727], ["O", "4a", 0, 0, 0], ["O", "4c", 0, 0.4545, 0.25], ["O", "8f", 0, 0.2645, 0.6087]], "relaxed_in": "r²SCAN", "starting_structure": "a calculated one from the Alexandria database"}, "values": {"host_band_gap_eV": 4.7, "stable_charges": [1, -1, -2], "further_charges_may_be_stable": true, "transition_levels": [{"charges": "+1/-1", "above_valence_band_eV": null, "below_conduction_band_eV": null}, {"charges": "-1/-2", "above_valence_band_eV": 1.52, "below_conduction_band_eV": 3.18, "kind": "hole localised at the defect"}], "formation_energy_with_fermi_level_at_valence_band_top_eV": {"+2": 2.9, "+1": 2.81, "0": 3.81, "-1": 4.7, "-2": 6.21}, "formation_energy_with_fermi_level_in_mid_gap_eV": 1.52, "growth_for_these_energies": {"favours_the_defect": "most", "chemical_potentials_from_elements_at_0_K_eV": {"Sr": -4.85}, "in_equilibrium_with": ["the phases into which the crystal would decompose, in its place", "O₂ gas at 1000 K and 1 bar", "solid SrO from the Materials Project"]}, "opposite_growth": {"chemical_potentials_from_elements_at_0_K_eV": {"Sr": 0.0}, "in_equilibrium_with": ["the phases into which the crystal would decompose, in its place", "elemental Sr"], "adds_to_formation_energy_eV": 4.85}, "unpaired_electrons": {"+1": 1, "-1": 1, "-2": 0}, "capture_of_a_carrier": {"charge_before": -1, "captures": "electron", "zero_phonon_line_eV": 3.18, "relaxation_energy_eV": 1.19, "mean_phonon_energy_meV": 44, "huang_rhys_factor": 27.2, "classical_barrier_to_nonradiative_capture_eV": 0.84, "emission_peak_if_radiative_eV": 1.99, "emission_width_at_300_K_eV": 0.65}}, "ground_state": {"method": "r²SCAN", "program": "our DFT code", "energy_above_hull_meV_per_atom": 32, "magnetic_order": "none"}, "notes_on_the_results": {"notes": ["Aligned by the mean electrostatic potential, HSE06's valence-band top lies 0.76 eV below r²SCAN's, and its conduction-band bottom 0.26 eV above r²SCAN's, whose gap is 3.68 eV with the supercell's settings. Unless it is said below, a deep level stays put while those edges move, so its depth changes by that edge's shift.", "The level (+1/−1) isn't settled, since if the localised hole comes out too deep, it comes out too near the valence band. The crossing (+1/−2) doesn't depend on that, and lies 1.14 eV above the valence-band top. At the level (−1/−2) the hole is localised on a single O (one with 1 Sr and 2 Y neighbours). Its energy is taken from the orbital that it empties, in the distorted cell with that orbital filled, since r²SCAN would spread it out, and moves with the valence-band top from r²SCAN to HSE06.", "At a charge of −2, its 6 nearest O (at first 2.44 to 2.68 Å away) move about 0.15 Å outwards. At a charge of +1, with one unpaired electron and 96% of the atoms' spin on two O, one O atom nearby moves 1.0 Å, and then has 1 O at 1.34 Å, while one other O atom moves 1.0 Å. At a charge of −1 the defect has the localised hole. 80% of its orbital is on one O. The O's 2 bonds to Y, of 2.13 Å, lengthen by 0.16 Å, and its bond to Sr, of 2.37 Å, lengthens by 0.13 Å.", "At a charge of +2 it or the atoms near it can rearrange, but the best such structure that was found misses being stable by 0.09 eV where it comes nearest: one O atom nearby moves 1.0 Å, and then has 1 O at 1.51 Å, while 3 other O atoms move 0.9 Å, and 4 atoms have between them formed 2 O–O bonds of 1.51 Å.", "These energies put the crystal 22 meV per atom above its competing phases of other formulas, which is within the functional's error, so it is taken as level with them, which narrows the chemical potentials' range or fixes them.", "At a charge of −1 the defect can capture an electron from the conduction-band bottom, which frees 3.18 eV. The atoms then move, by 2.8 amu^½ Å in mass-weighted distance, and give 1.19 eV to phonons, so the emission peaks at 1.99 eV. Of that relaxation, 0.40 eV is the correction for the cell's size, mostly for the ions' polarisation beyond it. The motion and its forces are only those within the cell. By the forces that set off that motion, the phonons' mean energy is 44 meV, and so the Huang–Rhys factor is 27. That makes the band 0.54 eV wide at half its height in the cold, and 0.65 eV at 300 K. The two states' parabolas cross 0.84 eV up, which is the classical barrier to capture without light. Any error in HSE06's gap passes into these energies. Stiff modes rule the phonons' mean energy, so the Huang–Rhys factor is a lower bound. In our tests in GaN, this method's emission peaks were 0.15 to 0.9 eV too low.", "At a charge of +1 at least one starting structure didn't settle, or rearranged the whole cell, and is left out. At a charge of 0 or above, the vacancy's holes can bond the anions around it in many ways. So further starting structures brought those anions together, or moved one towards the empty site. The most promising new structures, if any, were also relaxed in r²SCAN, and count where it finds them clearly lower. A still lower one isn't ruled out.", "With the Fermi level at the valence-band top, Y on Sr's site and a distant vacancy of Y together cost 1.5 eV less, so there this vacancy may turn into such a pair. By this method a hole also traps itself in the perfect crystal, by 0.62 eV, so no more than the rest of its depth binds it to the defect.", "These numbers aren't settled, and are only for information. Counted from the valence-band top, the runs put the level (+1/−1) at 0.94 eV.", "O₂ is taken as no richer than at 1000 K and 1 bar, and all else is at 0 K. With the Fermi level less than 1.59 eV below the conduction-band bottom its energy is below zero, so it would form until it had pushed the Fermi level back.", "Only the nearest neighbours are listed, so longer bonds may be left out. HSE06 often makes so wide a gap too narrow, by a few tenths of an eV or, in the widest, by over 2 eV, so levels may lie further from one edge or both than is given, and one just inside the true gap may be missed. The edges' error also passes into the formation energies of charged states, and of those with a shallow or localised carrier.", "The remaining notes are on the crystal's structure and ground state.", "The crystal lies 32 meV per atom above another structure of this formula, a measured one (COD 2002282) in space group Pnma."]}, "run_times": {"this_property": ["Our DFT code, r²SCAN single point (14 atoms, 48 k-points): 9 s on 4 vCPUs (AMD EPYC).", "Our DFT code, HSE06 single point with band energies (14 atoms, 24 k-points, bands at 1 k-point): 30 s on 16 vCPUs (AMD EPYC).", "Our DFT code, r²SCAN single point with band energies (14 atoms, 96 k-points, bands at 4 k-points): 13 s on 4 vCPUs (AMD EPYC).", "Our DFT code, r²SCAN DFPT Γ-point phonons, permittivity and Born charges with their ground state (14 atoms, 48 k-points, further k-points of its own for the field's response): 28 s on 16 vCPUs (AMD EPYC).", "pydefect, finite-size charge corrections, 32 runs: 2 to 4 s each on 4 vCPUs, summing to 79 s.", "Its runs, timed or not, include those on the perfect crystal, and any on an element, but not those behind its hull of competing phases."]}}